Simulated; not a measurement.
{"formula": "CsN3S2O4", "space_group": "P2_1/c", "property": "orbital make-up of the electronic states", "method": {"name": "r²SCAN, with Löwdin's projections of the states", "program": "our DFT code", "known_error": "In our tests on 61 crystals, our DFT code and VASP agreed within 0.05 eV on a centre and 1 point on a share nine times in ten, but another choice of orbitals often changes a share by 10 to 60% of itself, and typically moves a centre by 0.1 eV, or by 0.3 for an early metal's d and 0.7 for a metal's p."}, "notes": ["Our DFT code projects the states on free atoms' orbitals, made orthogonal by Löwdin's method, and our own script averages over energy, so counts and shares are approximate.", "A shell's centre is the mean energy of the middle 80% of its filled states, over all its element's atoms, and its marks are the means around their 10% and 90% points. Its count includes its share of the bonds, so a formally empty shell has one too.", "What a shell has below the lowest energy that is counted, as in the 2s bands of N, O and F, is left out, so its count can be short.", "Energies are from the valence-band top, and states are counted down to −12 eV, or −17 for Cs 5p. A shell may have gaps between its marks, so its centre is a mean and needn't be a level. Weight in a distant band can pull a mark far out, and the centre too.", "The shares of the highest filled and the lowest empty state are means over any states that are degenerate with them. Those within 0.3 eV can differ, since a flatter band nearby can outweigh that state.", "The rest of the states lies in shells that aren't named, such as most elements' outer s, or in no orbital, as between the atoms. Most metals' empty p shells aren't projected on, so their neighbours' counts and shares take in part of that weight.", "The empty d shell of Cs isn't projected on, so the other atoms' shares take in part of that weight.", "These states are calculated without spin–orbit coupling, which would split Cs 5p.", "The remaining notes are on the crystal's structure and ground state.", "r²SCAN makes azides too stable beside N₂. So an azide can seem stable though the real one would release energy by giving off N₂.", "The gap in r²SCAN is typically 20 to 30% too narrow, by our tests."], "structure": {"cell": {"a": 9.128, "b": 10.517, "c": 8.181, "beta": 109.49}, "sites": [["Cs", "4e", 0.2015, 0.0819, 0.3999], ["N", "4e", 0.0495, 0.7166, 0.9218], ["N", "4e", 0.1407, 0.7216, 0.5203], ["N", "4e", 0.2371, 0.6545, 0.6191], ["S", "4e", 0.2802, 0.0037, 0.9373], ["S", "4e", 0.4561, 0.7286, 0.2338], ["O", "4e", 0.1678, 0.5411, 0.2752], ["O", "4e", 0.228, 0.1109, 0.0165], ["O", "4e", 0.4356, 0.6363, 0.0946], ["O", "4e", 0.432, 0.1713, 0.7616]], "relaxed_in": "r²SCAN", "starting_structure": "a measured one from the Crystallography Open Database"}, "values": {"filled_shells": {"Cs 5p": {"electrons_per_atom": 6.0, "centre_eV": -6.18, "lower_mark_eV": -6.7, "upper_mark_eV": -5.2}, "N 2p": {"electrons_per_atom": 3.1, "centre_eV": -4.31, "lower_mark_eV": -7.4, "upper_mark_eV": -0.2}, "S 3p": {"electrons_per_atom": 2.3, "centre_eV": -5.42, "lower_mark_eV": -8.1, "upper_mark_eV": -1.7}, "O 2p": {"electrons_per_atom": 4.8, "centre_eV": -3.48, "lower_mark_eV": -7.0, "upper_mark_eV": -1.4}}, "shares_within_0.3_eV_of_the_valence_band_top_percent": {"N 2p": 58, "O 2p": 24, "S 3p": 8, "the rest": 10}, "shares_within_0.3_eV_of_the_conduction_band_bottom_percent": {"S 3p": 44, "O 2p": 30, "N 2p": 21, "the rest": 6}, "shares_of_the_highest_filled_state_percent": {"N 2p": 60, "O 2p": 23, "S 3p": 7, "the rest": 9}, "shares_of_the_lowest_empty_state_percent": {"S 3p": 43, "O 2p": 27, "N 2p": 25, "the rest": 5}}, "ground_state": {"method": "r²SCAN", "program": "our DFT code", "energy_above_hull_meV_per_atom": 306, "magnetic_order": "none"}, "notes_on_the_results": {"notes": ["The highest energy at which Cs 5p holds most of the states is −5.91 eV, with no empty range between that and the next filled states."]}, "run_times": {"this_property": ["Our DFT code, r²SCAN single point with density of states (40 atoms, 36 k-points, 336-point k-mesh for the density of states): 2.0 min on 16 vCPUs (AMD EPYC)."]}}